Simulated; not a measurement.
{"formula": "MgHfIr2", "space_group": "P4/mmm", "property": "plasma frequency and Fermi velocity", "method": {"name": "r²SCAN", "program": "The DFT code and BoltzTraP2 26.3.1", "known_error": "In our tests on 28 metals, its plasma frequencies missed the measured ones by 13% in the median and were mostly too high, most of all in the magnets Fe and FeSn, at 1.7 and 2.6 times the measured."}, "notes": ["BoltzTraP2 interpolated the bands from 13485 irreducible k-points. The sums over the Fermi surface are at 300 K, without spin–orbit coupling. The plasma frequency is Drude's, unscreened. All electrons are taken to have one mean free path λ, which isn't calculated. Correlations that make electrons heavier are left out."], "caution": "Some of these results are doubtful; see the notes after them.", "structure": {"cell": {"a": 3.219, "c": 6.212}, "sites": [["Mg", "1a", 0, 0, 0], ["Hf", "1b", 0, 0, 0.5], ["Ir", "2h", 0.5, 0.5, 0.2491]], "relaxed_in": "r²SCAN", "starting_structure": "a calculated one from the Open Quantum Materials Database"}, "values": {"plasma_frequency_eV": 2.89, "rms_fermi_velocity_1e5_m_per_s": 4.78, "resistivity_times_mean_free_path_1e-16_ohm_m2": 33.9, "lowest_plasma_frequency_eV": 0.8, "highest_plasma_frequency_eV": 3.5, "resistivity_times_mean_free_path_along_best_axis_1e-16_ohm_m2": 23.5, "resistivity_times_mean_free_path_along_worst_axis_1e-16_ohm_m2": 308}, "ground_state": {"method": "r²SCAN", "program": "dft", "energy_above_hull_meV_per_atom": 35, "magnetic_order": "none"}, "notes_on_the_results": {"notes": ["The plasma frequency is 3.50 eV in the ab plane and 0.80 along c, with a root mean square of 2.89. On their own k-mesh, these sums have 0.23 states per eV and atom at the Fermi level.", "The resistivity times λ is 23.5 × 10⁻¹⁶ Ω m² in the ab plane and 308 along c, with a harmonic mean of 33.9.", "These figures aren't quite converged: between the two densest k-meshes that were used, the lowest, the middle and the highest plasma frequency differ by 0.02, 0.16 and 0.16 eV, and their root mean square by 4%.", "The remaining notes are on the crystal's structure and ground state.", "The crystal lies 35 meV per atom above another structure of this formula, one from the Materials Project in space group Fm-3m."]}, "run_times": {"this_property": ["r²SCAN single point with band energies, 8 runs (4 atoms, 648 k-points): from 7 s (bands at 126 k-points) to 19 s (bands at 320 k-points) on 4 vCPUs, summing to 1.7 min.", "r²SCAN single point with band energies, 10 runs (4 atoms, 648 k-points): from 8 s (bands at 1,617 k-points) to 22 s (bands at 2,247 k-points) on 16 vCPUs, summing to 2.2 min.", "BoltzTraP2, band interpolation and Boltzmann transport, 4 runs (4 atoms, 7 bands): from 14 s (126 irreducible k-points) to 38 s (1,848 irreducible k-points) on 4 vCPUs (Intel Xeon), summing to 83 s.", "BoltzTraP2, band interpolation and Boltzmann transport, 2 runs (4 atoms, 7 bands): 1.8 min (4,851 irreducible k-points) and 15 min (13,485 irreducible k-points) on 32 vCPUs (AMD EPYC).", "Together these used 9.9 vCPU-hours."]}}